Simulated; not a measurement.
{"formula": "HfTi2Ni2Pd2As4", "space_group": "Pm", "property": "Bader charges", "method": {"name": "r²SCAN, with Bader's analysis of the density", "program": "our DFT code", "known_error": "In our tests on over 100 crystals, our DFT code's and VASP's mean charges of an element differed by 0.01 e in the median, and by about 0.3 e at most, in perchlorates, where our DFT code's match a calculation with all the electrons."}, "notes": ["Sites are numbered by element in the order of the structure's list, and are given only where an element's atoms differ by 0.05 e or more.", "A Bader charge is not an oxidation state: in a salt it's usually smaller, and in an alloy it also counts how the atoms share the space.", "Our own script averages the atoms' charges, and gives any maximum of the density on a bond between two like atoms of a non-metal or metalloid to those atoms.", "Electrons between the atoms, as in an electride, count as an atom's unless the density has a maximum there.", "The values leave out spin–orbit coupling."], "caution": "The crystal's structure or ground state is in some doubt; see the notes after the results.", "structure": {"cell": {"a": 6.364, "b": 3.791, "c": 7.304, "beta": 90.6}, "sites": [["Hf", "1a", 0, 0, 0], ["Ti", "1b", 0.0756, 0.5, 0.6126], ["Ti", "1b", 0.5637, 0.5, 0.4907], ["Ni", "1a", 0.9202, 0, 0.3645], ["Ni", "1b", 0.1605, 0.5, 0.2549], ["Pd", "1a", 0.3819, 0, 0.7416], ["Pd", "1b", 0.6832, 0.5, 0.8767], ["As", "1a", 0.2957, 0, 0.4035], ["As", "1a", 0.794, 0, 0.6621], ["As", "1b", 0.2872, 0.5, 0.9471], ["As", "1b", 0.776, 0.5, 0.2073]], "relaxed_in": "r²SCAN", "starting_structure": "a calculated one from the Open Quantum Materials Database"}, "values": {"mean_charges_e": {"Hf": 1.77, "Ti": 1.45, "Ni": -0.19, "Pd": -0.49, "As": -0.83}, "charges_of_unlike_sites_e": {"Pd1": -0.54, "Pd2": -0.43, "As1": -0.79, "As2": -1.05, "As3": -0.78, "As4": -0.69}, "mean_basin_volumes_Å3": {"Hf": 13.2, "Ti": 10.5, "Ni": 12.4, "Pd": 18.0, "As": 20.3}}, "ground_state": {"method": "r²SCAN", "program": "our DFT code", "energy_above_hull_meV_per_atom": 7, "magnetic_order": "none"}, "notes_on_the_results": {"notes": ["The remaining notes are on the crystal's structure and ground state.", "The ground state's bands, in r²SCAN, touch or overlap only slightly, and that functional can close a real gap."]}, "run_times": {"this_property": ["Our DFT code, r²SCAN single point with Bader charges (11 atoms, 500 k-points): 38 s on 16 vCPUs (AMD EPYC)."]}}